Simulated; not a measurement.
{"series": "Al(C2H5)Cl*, on the clean faces of conductors", "what_changes": "the face", "about": "These values are gathered from the members' own records, and the series may have further members that aren't given here. A pair of members is compared in the methods that have both. The methods disagree on it if two put it in opposite orders, each by more than any stated margin, and it's otherwise too close to tell if one is within that margin. Signs are counted likewise. A percentage is null where the mean size is within the margin. Agreement between methods doesn't show that they're right.", "quantities": [{"quantity": "the energy of Al(solid) + 2 CH4(g) + HCl(g) → Al(C2H5)Cl* + 2 H2(g), in eV", "methods_and_checks": ["Plane-wave PAW DFT. rev-vdW-DF2 made the structures and vibrations, from starts that learned potentials proposed, and r²SCAN+rVV10, optB88-vdW and RPBE are single points on those structures. optB88-vdW is close kin to rev-vdW-DF2, so their agreement shows little, and RPBE has no dispersion, so it binds large fragments too weakly. A star marks what is adsorbed. Each fragment is alone in its cell on a clean face, where a film that grows is crowded and rough. Energies are electronic, with no zero-point energy unless they say so. Against 9 binding energies of H, O and small molecules on Ru, Rh and Ir, derived from measurements, the mean absolute error was 0.33 eV (29% of the mean size) in rev-vdW-DF2, 0.49 (43%) in r²SCAN+rVV10, 0.33 (29%) in optB88-vdW and 0.29 (25%) in RPBE. In rev-vdW-DF2, all of them were too strong. RPBE's error is mostly that of NH₃ and two alkanes, which it binds too weakly or not at all. In rev-vdW-DF2, 7 differences between them of over 0.2 eV (0.61 on average) were 25% off, and 100% had the right sign. So rev-vdW-DF2 missed our pass mark (0.2 eV and 25%, with differences under 50% off and 85% right in sign). Trends between faces are barely tested. No measured case had a halogen, a precursor or a large ligand, or was on Mo or a compound. In all 26 whole reactions that were checked against tabulated enthalpies (of metal halides, carbonyls and RuO₄), all four methods put the way from the gaseous precursor to the film too far uphill, by a mean 1.6 to 1.9 eV a molecule (47% to 57% of the mean size). Their spread doesn't show this error, and how it's shared among the steps is unknown."], "members": [{"member": "Al₃Sc(111)", "rev-vdW-DF2": -1.0, "r²SCAN+rVV10": -0.95, "optB88-vdW": -1.21, "RPBE": -0.16}, {"member": "Al₃Ta(110)", "rev-vdW-DF2": -0.74, "r²SCAN+rVV10": -0.69, "optB88-vdW": -0.9, "RPBE": 0.12}, {"member": "Al₃Ti(110)", "rev-vdW-DF2": -0.95, "r²SCAN+rVV10": -0.9, "optB88-vdW": -1.11, "RPBE": -0.12}, {"member": "CoAl(110)", "rev-vdW-DF2": -1.49, "r²SCAN+rVV10": -1.59, "optB88-vdW": -1.65, "RPBE": -0.52}, {"member": "D0₂₃-ZrAl₃(110)", "rev-vdW-DF2": -0.92, "r²SCAN+rVV10": -0.85, "optB88-vdW": -1.08, "RPBE": -0.13}, {"member": "IrAl(110)", "rev-vdW-DF2": -1.71, "r²SCAN+rVV10": -1.76, "optB88-vdW": -1.9, "RPBE": -0.75}, {"member": "NiAl(100)", "rev-vdW-DF2": -1.31, "r²SCAN+rVV10": -1.24, "optB88-vdW": -1.54, "RPBE": -0.54}, {"member": "NiAl(110)", "rev-vdW-DF2": -1.05, "r²SCAN+rVV10": -1.08, "optB88-vdW": -1.24, "RPBE": -0.13}, {"member": "Ni₂Al₃(10-11)", "rev-vdW-DF2": -0.93, "r²SCAN+rVV10": -0.88, "optB88-vdW": -1.15, "RPBE": -0.19}, {"member": "RhAl(110)", "rev-vdW-DF2": -1.46, "r²SCAN+rVV10": -1.47, "optB88-vdW": -1.66, "RPBE": -0.51}, {"member": "RuAl(100)", "rev-vdW-DF2": -0.59, "r²SCAN+rVV10": -0.49, "optB88-vdW": -0.83, "RPBE": 0.22}, {"member": "RuAl(110)", "rev-vdW-DF2": -1.6, "r²SCAN+rVV10": -1.68, "optB88-vdW": -1.76, "RPBE": -0.46}, {"member": "γ-TiAl(110)", "rev-vdW-DF2": -1.04, "r²SCAN+rVV10": -1.03, "optB88-vdW": -1.21, "RPBE": -0.25}, {"member": "η₂-CuAl(001)", "rev-vdW-DF2": -0.89, "r²SCAN+rVV10": -0.75, "optB88-vdW": -1.16, "RPBE": -0.03}, {"member": "θ-CuAl₂(001)", "rev-vdW-DF2": -0.73, "r²SCAN+rVV10": -0.61, "optB88-vdW": -1.02, "RPBE": 0.01}, {"member": "θ-CuAl₂(101)", "rev-vdW-DF2": -0.65, "r²SCAN+rVV10": -0.63, "optB88-vdW": -0.85, "RPBE": 0.17}], "agreement": {"margin": 0.05, "all methods but RPBE": {"on_each_member's_sign": {"agree": 16, "disagree": 0}, "on_each_pair's_order": {"agree": 103, "disagree": 2, "too_close_to_tell": 15}}, "all methods": {"on_each_member's_sign": {"agree": 11, "disagree": 3, "too_close_to_tell": 2}, "on_each_pair's_order": {"agree": 92, "disagree": 5, "too_close_to_tell": 23}}, "r²SCAN+rVV10 against rev-vdW-DF2": {"on_each_member's_sign": {"agree": 16, "disagree": 0}, "on_each_pair's_order": {"agree": 108, "disagree": 0, "too_close_to_tell": 12}, "mean_difference": 0.0288, "mean_absolute_difference_as_percent_of_the_mean_size": 5.9, "mean_absolute_difference_in_changes_between_members_as_percent_of_their_mean_size": 20.0}, "optB88-vdW against rev-vdW-DF2": {"on_each_member's_sign": {"agree": 16, "disagree": 0}, "on_each_pair's_order": {"agree": 104, "disagree": 0, "too_close_to_tell": 16}, "mean_difference": -0.201, "mean_absolute_difference_as_percent_of_the_mean_size": 18.8, "mean_absolute_difference_in_changes_between_members_as_percent_of_their_mean_size": 11.6}, "RPBE against rev-vdW-DF2": {"on_each_member's_sign": {"agree": 11, "disagree": 3, "too_close_to_tell": 2}, "on_each_pair's_order": {"agree": 96, "disagree": 3, "too_close_to_tell": 21}, "mean_difference": 0.862, "mean_absolute_difference_as_percent_of_the_mean_size": 80.8, "mean_absolute_difference_in_changes_between_members_as_percent_of_their_mean_size": 28.8}}}]}